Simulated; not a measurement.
{"formula": "PbCuAsO4", "space_group": "P-1", "property": "band gap under pressure", "method": {"name": "r²SCAN, from cells of slightly less and more volume with the shape and atoms relaxed, at 0 K", "program": "dft", "known_error": "In our tests of r²SCAN on nine mostly stiff crystals without moments, the gap's dE/d ln V was on average 1.0 eV from the measured one and its dE/dP 7 meV per GPa, though a soft crystal's error per GPa can be many times that."}, "notes": ["The slopes leave out spin–orbit coupling, which can change them.", "The remaining notes are on the crystal's structure and ground state.", "r²SCAN binds monovalent Cu in oxides too weakly against divalent Cu and the metal, by about 0.1 eV for each Cu atom in our test against measurement. So it makes Cu₂O unstable against CuO and Cu, though the real one is stable.", "r²SCAN puts Cu's and Ag's filled d levels too high, so such a compound's gap is typically 0.8 to 1.5 eV too narrow, and can close.", "With spin–orbit coupling a gap in r²SCAN is usually too narrow, so it needn't be nearer the real one than the gap without."], "caution": "Some of these results are doubtful; see the notes after them.", "structure": {"cell": {"a": 4.865, "b": 5.847, "c": 7.996, "alpha": 78.23, "beta": 74.97, "gamma": 84.06}, "sites": [["Pb", "2i", 0.0645, 0.2917, 0.3203], ["Cu", "2i", 0.377, 0.809, 0.9945], ["As", "2i", 0.4231, 0.2007, 0.6853], ["O", "2i", 0.2249, 0.3727, 0.5604], ["O", "2i", 0.2354, 0.9664, 0.8088], ["O", "2i", 0.2702, 0.9059, 0.4368], ["O", "2i", 0.4907, 0.3672, 0.8213]], "relaxed_in": "r²SCAN", "starting_structure": "a calculated one from the Materials Project"}, "values": {"gap_slope_with_pressure_meV_per_GPa": null, "gap_slope_with_log_volume_eV": null, "least_direct_gap_slope_with_log_volume_eV": -2.03, "hydrostatic_bulk_modulus_GPa": 24.1}, "ground_state": {"method": "r²SCAN", "program": "dft", "energy_above_hull_meV_per_atom": 5, "band_gap_eV": 2.22, "band_gap_with_spin_orbit_eV": 2.03, "magnetic_order": "none"}, "notes_on_the_results": {"notes": ["With 2% less and more volume (steps of 0.02 in ln V), and the shape and atoms relaxed, the pressure changes by +0.55 and −0.42 GPa, which is a bulk modulus of 24.1 GPa. Each 1% of volume changes a by 0.11%, b by 0.20% and c by 0.63%, and the angles too.", "The r²SCAN gap changes by −12 meV when squeezed and by −3 meV when stretched. Those make no single slope, as the top of the valence bands moves to another k-point when stretched. The squeezed side alone gives a dE/d ln V of 0.62 eV and the stretched side −0.17, and neither counts as a result.", "The least direct gap changes by +41 meV when squeezed and by −40 meV when stretched, so its dE/d ln V is −2.03 eV and its dE/dP is 84.1 meV per GPa."]}, "run_times": {"this_property": ["r²SCAN relaxation in a fixed cell, 11 runs (14 atoms, 192 k-points): from 22 s (3 steps) to 46 s (6 steps) on 16 vCPUs (AMD EPYC), summing to 6.0 min.", "r²SCAN single point with band energies, 3 runs (14 atoms, 60 k-points): from 8 s (bands at 74 k-points) to 16 s (bands at 97 k-points) on 16 vCPUs (AMD EPYC), summing to 36 s.", "Together these used 1.8 vCPU-hours."]}}